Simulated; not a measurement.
{"formula": "Ti2MoRu", "space_group": "P4/mmm", "property": "orbital make-up of the electronic states", "method": {"name": "r²SCAN, with Löwdin's projections of the states", "program": "our DFT code", "known_error": "In our tests on 61 crystals, our DFT code and VASP agreed within 0.05 eV on a centre and 1 point on a share nine times in ten, but another choice of orbitals often changes a share by 10 to 60% of itself, and typically moves a centre by 0.1 eV, or by 0.3 for an early metal's d and 0.7 for a metal's p."}, "notes": ["Our DFT code projects the states on free atoms' orbitals, made orthogonal by Löwdin's method, and our own script averages over energy, so counts and shares are approximate.", "A shell's centre is the mean energy of the middle 80% of its filled states, over all its element's atoms, and its marks are the means around their 10% and 90% points. Its count includes its share of the bonds, so a formally empty shell has one too.", "Energies are from the Fermi level, and states are counted down to −12 eV, or −17 for Ti 3d and Mo 4d. A shell may have gaps between its marks, so its centre is a mean and needn't be a level. Weight in a distant band can pull a mark far out, and the centre too.", "Densities of states are of both spins, and are converged to about 5%, except beside narrow peaks and in dips. Those at the Fermi level are averaged over about 0.1 eV, so beside a steep edge they take in its tail.", "The rest of the states lies in shells that aren't named, such as most elements' outer s, or in no orbital, as between the atoms. Most metals' empty p shells aren't projected on, so their neighbours' counts and shares take in part of that weight."], "values": {"filled_shells": {"Ti 3d": {"electrons_per_atom": 2.8, "centre_eV": -1.72, "lower_mark_eV": -3.6, "upper_mark_eV": -0.3}, "Mo 4d": {"electrons_per_atom": 5.5, "centre_eV": -1.72, "lower_mark_eV": -3.6, "upper_mark_eV": -0.3}, "Ru 4d": {"electrons_per_atom": 7.4, "centre_eV": -2.42, "lower_mark_eV": -3.7, "upper_mark_eV": -0.9}}, "states_at_the_fermi_level_per_eV_per_atom": 0.89, "mean_states_per_eV_per_atom_in_ranges_from_the_fermi_level": {"−1.5 to 0 eV": 1.28, "−0.3 to 0 eV": 1.28, "0 to 0.3 eV": 0.7, "0 to 1.5 eV": 0.44}, "shares_at_the_fermi_level_percent": {"Ti 3d": 41, "Mo 4d": 28, "Ru 4d": 13, "the rest": 19}, "states_at_the_fermi_level_per_eV_per_atom_of_its_element": {"Ti 3d": 0.73, "Mo 4d": 0.99, "Ru 4d": 0.45}}, "structure": {"cell": {"a": 4.406, "c": 3.088}, "sites": [["Ti", "2e", 0, 0.5, 0.5], ["Mo", "1a", 0, 0, 0], ["Ru", "1c", 0.5, 0.5, 0]], "relaxed_in": "r²SCAN", "starting_structure": "a calculated one from the Alexandria database"}, "ground_state": {"method": "r²SCAN", "program": "our DFT code", "energy_above_hull_meV_per_atom": 76, "magnetic_order": "none"}, "notes_on_the_results": {"notes": ["Within 1.5 eV of the Fermi level the density of states, per eV and atom and averaged over about 0.1 eV, is highest (1.48) at −0.30 eV. Within 1.5 eV of the Fermi level it is lowest (0.25) at +1.00 eV."]}, "run_times": {"this_property": ["Our DFT code, r²SCAN single point with density of states (4 atoms, 768 k-points, 4,725-point k-mesh for the density of states): 22 s on 4 vCPUs (AMD EPYC)."]}}